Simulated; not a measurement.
{"title": "Co-reactant's ligand exchange, on amorphous InGaZnO₄ with 6.9 OH per nm²: first Ta(NtBu)(NEt₂)₃ binds at O–H and loses NEt₂ as HNEt₂; and in this step H₂O replaces the grafted group's NEt₂ with OH, releasing HNEt₂", "sort": "co-reactant's ligand exchange", "process": "Steps of this sort occur in a co-reactant's half-cycle of atomic layer deposition. These molecules and this surface are one of many combinations that were calculated for comparison, and need not be a working process.", "equation": "O–Ta(NtBu)(NEt₂)₂* + H₂O → O–Ta(NtBu)(NEt₂)(OH)* + HNEt₂", "notation": "A star marks what is bound to the surface. The atoms before a grafted atom count the surface's hydrogens that its ligands have taken, and it may be bonded to more. NtBu is tert-butylimido and NEt₂ is diethylamido.", "surface": "amorphous InGaZnO₄ with 6.9 OH per nm², carrying the product of O–H* + Ta(NtBu)(NEt₂)₃ → O–Ta(NtBu)(NEt₂)₂* + HNEt₂. As first prepared, its Ta atom was bonded to two O of the face's own", "molecules": ["Ta(NtBu)(NEt₂)₃, (tert-butylimido)tris(diethylamido)tantalum (TBTDET)", "H₂O, water", "HNEt₂, diethylamine"], "series": [{"series": "on several surfaces: first Ta(NtBu)(NEt₂)₃ binds at X–H and loses NEt₂ as HNEt₂; and in this step H₂O replaces the grafted group's NEt₂ with OH, releasing HNEt₂", "what_changes": "the surface", "here": "amorphous InGaZnO₄ with 6.9 OH per nm²"}], "method": {"slab": "The slab was cut from a glass that the learned potential PET-MAD-S 1.6 quenched from the melt, and that r²SCAN+rVV10 relaxed to zero stress. Its lower part is held, and carries three split water molecules. That potential placed the water, and annealed the slab, and r²SCAN+rVV10 then chose among several forms. This is one patch of 1.2 nm² of one glass, whose sites differ from each other and from other patches'. For this record DFT relaxed all but the 49 held atoms of the slab's 149 (Ga₁₂In₁₂TaZn₁₂C₁₂H₄₂N₃O₅₅), in a periodic cell of 10.83 by 10.76 Å at 88° (1.16 nm²) that is 30 Å high.", "dft": "Plane-wave PAW DFT in our DFT code, with a cutoff of 540 eV (around which the plane waves fade out), the Γ point alone, Gaussian smearing of 0.01 eV and a dipole correction. Each gas is one molecule in a box, at the same cutoff. Structures were converged on r²SCAN+rVV10's own forces, to 0.03 eV/Å unless a doubt says otherwise, by our optimiser, in which a learned potential only chooses the next point. Each energy is then a single point with a search for lower electronic states, magnetic ones included. The values in HSE06-D3(BJ), rev-vdW-DF2, RPBE and ωB97M-V are such single points on r²SCAN+rVV10's structures, and not those methods' own minima or saddles. RPBE has no dispersion term, so can put a state that dispersion binds, as it does a large adsorbed molecule, far too high.", "search": "Paths were searched with the potential PET-MAD (PET-MAD-S 1.6, learned from r²SCAN without spin), with D3(BJ) added. From 3 choices of reacting atoms it relaxed 223 poses with the bonds half made, tried to climb from 31 of them to saddles, and drove the bonds from 20 other starts, and found 32 paths, repeats included. The choices were of these sorts: at the grafted Ta, with the molecule's hydrogen going straight to the NEt₂; at the grafted Ta, with the molecule's proton passed on by an OH bonded to one Ga. A second learned potential made 145 further searches for saddles and relaxed 200 poses of the adsorbed gas. 7 of the lowest paths were then tried in DFT. The record gives one that runs downhill from the gas if there is one, and otherwise the lowest, preferring those without side reactions. Each saddle has a negative curvature in DFT, and was followed down on both sides. A lower path, or another reaction altogether, may exist. Any barrier between the gas and the path's start wasn't searched for in DFT.", "zero_point_terms": "They are harmonic, from the vibrations of 15 atoms at and around the reacting bonds, with all the others held. Each is for r²SCAN+rVV10's own states, and needn't suit a method whose value is between others. None is given for a value whose free molecule isn't wholly among those atoms.", "warnings": "The optimiser's points go through the program's interface for dynamics, which can warn of a trajectory's energy whenever the search jumps to an unrelated structure. A real change of electronic state at a given structure shows against its single point, and is then listed as a doubt."}, "known_errors": ["This sort of step missed our check against measurements. Against 4 measured apparent activation energies, of silanes with silica's OH and of water with Al–CH₃, with zero-point terms added, r²SCAN+rVV10 was off by 0.27 eV on average (31% of their mean size), and too low in 2. On the same structures the error was 0.26 eV (30%) in HSE06-D3(BJ), 0.28 eV (33%) in rev-vdW-DF2, 0.48 eV (56%) in RPBE. Of 5 differences over 0.3 eV between those cases, r²SCAN+rVV10 had the right sign in 3, and was off by 0.45 eV (55%) on average. One reference was measured in supercritical CO₂, and one is our slope through two measured rates. No barrier of a metal precursor, or on a nitride, was checked. As a rough test of energies, one molecule's ligand exchanges in r²SCAN+rVV10 released this share of a whole cycle's measured heat, which includes the film's condensation: 72% for Al₂O₃.", "In 97 random steps of this kind, searched with one potential, a second search with twice the tries found a path more than 0.1 eV lower, or one with no barrier, in 16, where barriers averaged 0.9 eV. Three slower ones hadn't ended, and neither search can find a mechanism that wasn't among its routes.", "On our structures, mostly of non-metals, VASP's single points repeated 133 of r²SCAN+rVV10's barriers to 0.008 eV on average (1% of their mean size), and 159 reaction energies to 0.012 eV (1%). A finer k-mesh moved such values by under 0.01 eV on average (under 1%), and by 0.17 eV at most.", "Energies are electronic ones, extrapolated to no smearing, with no zero-point, thermal or entropy terms and no spin–orbit coupling. They hold for this slab and coverage, and the slab's size wasn't varied for this case."], "doubts": ["Some of these results are doubtful; see the notes after them."], "reacting_bonds": {"site_and_mechanism": "at the grafted Ta, with the molecule's hydrogen going straight to the NEt₂", "bonds_to_form": ["H151–N137", "Ta105–O150"], "bonds_to_break": ["O150–H151"], "bonds_free_to_break_or_stay": ["Ta105–N137"]}, "outcome": "One saddle was found on the path.", "values": [{"quantity": "barrier", "definition": "The energy of the saddle less that of the adsorbed complex. The path itself starts 0.58 eV above the latter, and no barrier between those two was calculated.", "eV": {"r²SCAN+rVV10": 0.85, "HSE06-D3(BJ)": 0.93, "rev-vdW-DF2": 0.82, "RPBE": 0.75, "ωB97M-V": 0.88}, "agreement": "The slab's 4 methods with dispersion span 0.11 eV, or 13% of r²SCAN+rVV10's value.", "zero_point_term_to_add_eV": {"r²SCAN+rVV10": -0.11}}, {"quantity": "saddle's energy from the gas", "definition": "The energy of the saddle less that of the reactants apart. It's negative where the saddle lies below the gas's level.", "eV": {"r²SCAN+rVV10": -0.16, "HSE06-D3(BJ)": -0.01, "rev-vdW-DF2": -0.08, "RPBE": 0.45, "ωB97M-V": -0.04}, "agreement": "The slab's 4 methods with dispersion agree on the sign, and span 0.15 eV, or 94% of r²SCAN+rVV10's value. RPBE, without dispersion, has the opposite sign to r²SCAN+rVV10.", "zero_point_term_to_add_eV": {"r²SCAN+rVV10": 0.0}}, {"quantity": "reverse barrier", "definition": "The energy of the saddle less that of the path's end.", "eV": {"r²SCAN+rVV10": 0.67, "HSE06-D3(BJ)": 0.68, "rev-vdW-DF2": 0.63, "RPBE": 0.69, "ωB97M-V": 0.81}, "agreement": "The slab's 4 methods with dispersion span 0.18 eV, or 27% of r²SCAN+rVV10's value.", "zero_point_term_to_add_eV": {"r²SCAN+rVV10": -0.15}}, {"quantity": "adsorption energy", "definition": "The energy of the adsorbed complex less that of the reactants apart. It's negative where the gas binds, before it reacts. Only places near the reacting sites were searched.", "eV": {"r²SCAN+rVV10": -1.01, "HSE06-D3(BJ)": -0.95, "rev-vdW-DF2": -0.9, "RPBE": -0.3, "ωB97M-V": -0.92}, "agreement": "The slab's 4 methods with dispersion agree on the sign, and span 0.11 eV, or 11% of r²SCAN+rVV10's value. RPBE, without dispersion, has the same sign as r²SCAN+rVV10.", "zero_point_term_to_add_eV": {"r²SCAN+rVV10": 0.1}}, {"quantity": "reaction energy", "definition": "The energy of the products apart less that of the reactants apart. It's negative where the step releases energy. The surface after was relaxed from this path's end, and may not be in its lowest form.", "eV": {"r²SCAN+rVV10": -0.17, "HSE06-D3(BJ)": -0.09, "rev-vdW-DF2": -0.16, "RPBE": -0.97, "ωB97M-V": -0.08}, "agreement": "The slab's 4 methods with dispersion agree on the sign, and span 0.09 eV, or 53% of r²SCAN+rVV10's value. RPBE, without dispersion, has the same sign as r²SCAN+rVV10."}, {"quantity": "reaction energy to the lowest product found", "definition": "The same equation's energy, to the lowest product of a separate search over sites and conformers, which a learned potential proposed and DFT relaxed. No path to that product was calculated. This case's series take this value. Its route or site, before it relaxed: at the grafted Ta, with the molecule's proton passed on by an OH bonded to one Ga. In it O66 is bonded to H151 and Ga81; Ga81 is bonded to O66, O79, O67 and O150; Ta105 is bonded to N110, N137, O82, O150, O69 and O79; O150 is bonded to H152, Ga81 and Ta105; H151 is bonded to O66. It's the lower of the two in r²SCAN+rVV10, but in RPBE the product of the plain reaction energy lies lower.", "eV": {"r²SCAN+rVV10": -0.41, "HSE06-D3(BJ)": -0.38, "rev-vdW-DF2": -0.25, "RPBE": -0.83, "ωB97M-V": -0.3}, "agreement": "The slab's 4 methods with dispersion agree on the sign, and span 0.16 eV, or 39% of r²SCAN+rVV10's value. RPBE, without dispersion, has the same sign as r²SCAN+rVV10."}, {"quantity": "reaction energy before anything leaves", "definition": "The energy of the path's end less that of the reactants apart.", "eV": {"r²SCAN+rVV10": -0.83, "HSE06-D3(BJ)": -0.7, "rev-vdW-DF2": -0.7, "RPBE": -0.25, "ωB97M-V": -0.85}, "agreement": "The slab's 4 methods with dispersion agree on the sign, and span 0.15 eV, or 18% of r²SCAN+rVV10's value. RPBE, without dispersion, has the same sign as r²SCAN+rVV10.", "zero_point_term_to_add_eV": {"r²SCAN+rVV10": 0.15}}, {"quantity": "desorption energy of what leaves", "definition": "The energy of the products apart less that of the path's end. It includes the surface's relaxation afterwards, and no barrier to it was searched for.", "eV": {"r²SCAN+rVV10": 0.66, "HSE06-D3(BJ)": 0.61, "rev-vdW-DF2": 0.55, "RPBE": -0.72, "ωB97M-V": 0.78}, "agreement": "The slab's 4 methods with dispersion agree on the sign, and span 0.23 eV, or 35% of r²SCAN+rVV10's value. RPBE, without dispersion, has the opposite sign to r²SCAN+rVV10."}], "rate_constants": {"about": "log₁₀ of rates in s⁻¹ over one saddle at one site, by harmonic transition-state theory. Each takes its method's energies, and r²SCAN+rVV10's quantum vibrations of the atoms that the zero-point terms cover, with those under 50 cm⁻¹ raised to that. The spread is that of the methods with dispersion. It isn't the whole error, since tunnelling, other paths, anharmonic motion and the other atoms' entropy are left out. None is given where a barrier is too low for the theory, or from a molecule that the method binds by under 3kT. They haven't been checked against measurements, and aren't rates of growth or etching.", "tables": [{"of": "From the gas over the saddle. It's for a free site and an ideal gas at 1 Torr, and holds while adsorbed molecules mostly desorb again. None is given where they would mostly fill the site.", "rates": [{"celsius": 200, "log10_per_second": {"r²SCAN+rVV10": 3.9, "HSE06-D3(BJ)": 2.3, "rev-vdW-DF2": 3.0, "RPBE": -2.6, "ωB97M-V": 2.6}, "spread_in_decades": 1.6}, {"celsius": 300, "log10_per_second": {"r²SCAN+rVV10": 3.6, "HSE06-D3(BJ)": 2.3, "rev-vdW-DF2": 2.8, "RPBE": -1.8, "ωB97M-V": 2.5}, "spread_in_decades": 1.3}, {"celsius": 400, "log10_per_second": {"r²SCAN+rVV10": 3.4, "HSE06-D3(BJ)": 2.3, "rev-vdW-DF2": 2.7, "RPBE": -1.2, "ωB97M-V": 2.4}, "spread_in_decades": 1.1}]}, {"of": "From the adsorbed complex over the saddle. The molecule can desorb instead, so this doesn't rank gases by how readily they react.", "rates": [{"celsius": 100, "log10_per_second": {"r²SCAN+rVV10": 2.5, "HSE06-D3(BJ)": 1.4, "rev-vdW-DF2": 2.8, "RPBE": 3.8, "ωB97M-V": 2.0}, "spread_in_decades": 1.4}, {"celsius": 200, "log10_per_second": {"r²SCAN+rVV10": 4.6, "HSE06-D3(BJ)": 3.7, "rev-vdW-DF2": 4.9, "RPBE": 5.7, "ωB97M-V": 4.3}, "spread_in_decades": 1.2}, {"celsius": 300, "log10_per_second": {"r²SCAN+rVV10": 6.0, "HSE06-D3(BJ)": 5.3, "rev-vdW-DF2": 6.3, "RPBE": 6.9, "ωB97M-V": 5.7}, "spread_in_decades": 1.0}, {"celsius": 400, "log10_per_second": {"r²SCAN+rVV10": 7.0, "HSE06-D3(BJ)": 6.4, "rev-vdW-DF2": 7.2, "RPBE": 7.8, "ωB97M-V": 6.8}, "spread_in_decades": 0.8}]}, {"of": "Backwards from the path's end over the saddle. The molecule can desorb instead, so this doesn't rank gases by how readily they react.", "rates": [{"celsius": 100, "log10_per_second": {"r²SCAN+rVV10": 5.7, "HSE06-D3(BJ)": 5.5, "rev-vdW-DF2": 6.3, "RPBE": null, "ωB97M-V": 3.8}, "spread_in_decades": 2.5}, {"celsius": 200, "log10_per_second": {"r²SCAN+rVV10": 7.3, "HSE06-D3(BJ)": 7.1, "rev-vdW-DF2": 7.7, "RPBE": null, "ωB97M-V": 5.7}, "spread_in_decades": 2.0}, {"celsius": 300, "log10_per_second": {"r²SCAN+rVV10": 8.3, "HSE06-D3(BJ)": 8.1, "rev-vdW-DF2": 8.7, "RPBE": null, "ωB97M-V": 7.0}, "spread_in_decades": 1.7}, {"celsius": 400, "log10_per_second": {"r²SCAN+rVV10": 9.0, "HSE06-D3(BJ)": 8.9, "rev-vdW-DF2": 9.3, "RPBE": null, "ωB97M-V": 7.9}, "spread_in_decades": 1.4}]}]}, "notes": ["The search met a form of the surface 0.11 eV below the one that it began from, and energies count from the lower. A state that doesn't share that form may be too high by about as much."], "states": {"about": "All of these are r²SCAN+rVV10's, unless a key names another method. An atom's number is its place in the cell, and a bonded neighbour is any atom within about 1.3 times the sum of the covalent radii, which at a saddle can be a mere contact. Energies count from the surface before the step, with any arriving gas far away. An imaginary wavenumber is from DFT's curvature along a direction that the optimiser's model gave, so its size is a lower limit. Stiff vibrations are the harmonic ones above 1300 cm⁻¹, of the atoms around the reacting bonds alone. A slab's gap and edges are those of the whole thin slab at its k-points, surface states and underside included, so they aren't the material's own. Where a molecule has no bound empty level, its LUMO is a state of its box. The dipole is the whole cell's, and is positive where its positive end is on top.", "in_order": [{"state": "the surface before the step", "is": "a minimum", "lengths_Å": {"Ta105–N137": 1.98}, "bonded_neighbours_Å": {"Ta105": "N110 1.80, N137 1.98, N122 2.25, O82 1.97, O69 2.15", "N137": "C136 1.47, C138 1.47, Ta105 1.98"}, "bader_charges_e": {"Ta105": 2.62, "N137": -1.22}, "gap_eV": {"r²SCAN+rVV10": 1.43, "HSE06-D3(BJ)": 2.31}, "band_edges_from_the_vacuum_eV": {"r²SCAN+rVV10": {"highest_filled": -5.19, "lowest_empty": -3.77}, "HSE06-D3(BJ)": {"highest_filled": -5.79, "lowest_empty": -3.48}}, "dipole_e_Å": -0.22}, {"state": "the arriving gas", "is": "a molecule of H₂O", "lengths_Å": {"O150–H151": 0.96}, "stiff_vibrations_per_cm": [1642, 3811, 3913], "bonded_neighbours_Å": {"O150": "H151 0.96, H152 0.96", "H151": "O150 0.96"}, "bader_charges_e": {"O150": -1.13, "H151": 0.57}, "homo_lumo_gap_eV": {"r²SCAN+rVV10": 7.22, "HSE06-D3(BJ)": 7.97}}, {"state": "the adsorbed complex", "is": "a minimum off the path, the lowest that was found with the gas whole, which may lie at another site", "energy_eV": -1.01, "lengths_Å": {"O150–H151": 1.0, "H151–O66": 1.65, "O150–H104": 1.68}, "bonded_neighbours_Å": {"O66": "H101 0.97, Ga81 1.86", "H104": "O76 1.00", "O150": "H152 0.97, H151 1.00", "H151": "O150 1.00"}, "bader_charges_e": {"O66": -1.27, "H104": 0.65, "O150": -1.24, "H151": 0.64, "sum over the atoms from the gas": -0.01}, "gap_eV": {"r²SCAN+rVV10": 1.46, "HSE06-D3(BJ)": 2.34}, "dipole_e_Å": -0.24}, {"state": "the path's start", "is": "a minimum", "energy_eV": -0.43, "lengths_Å": {"H151–N137": 2.62, "Ta105–O150": 2.46, "O150–H151": 0.97, "Ta105–N137": 2.03}}, {"state": "the saddle", "is": "a saddle", "energy_eV": -0.16, "lengths_Å": {"H151–N137": 1.37, "Ta105–O150": 2.33, "O150–H151": 1.17, "Ta105–N137": 2.18}, "angles_deg": {"O150–H151–N137": 149, "Ta105–N137–H151": 73, "H151–O150–Ta105": 70, "N137–Ta105–O150": 66}, "imaginary_wavenumber_per_cm": 842, "bonded_neighbours_Å": {"Ta105": "N110 1.80, N137 2.18, N122 2.27, O82 1.96, O69 2.11, O150 2.33, H151 2.21", "N137": "C136 1.47, C138 1.48, Ta105 2.18", "O150": "H152 0.97, H151 1.17, Ta105 2.33", "H151": "O150 1.17, Ta105 2.21"}, "bader_charges_e": {"Ta105": 2.71, "N137": -1.23, "O150": -1.22, "H151": 0.55}, "gap_eV": {"r²SCAN+rVV10": 1.65, "HSE06-D3(BJ)": 2.6}, "dipole_e_Å": -0.14}, {"state": "the path's end", "is": "a minimum", "energy_eV": -0.83, "lengths_Å": {"H151–N137": 1.02, "Ta105–O150": 2.01, "O150–H151": 2.12, "Ta105–N137": 2.41}, "bonded_neighbours_Å": {"Ta105": "N110 1.80, N122 2.40, N137 2.41, O82 1.94, O150 2.01, O69 2.10", "N137": "H151 1.02, C138 1.49, C136 1.49, Ta105 2.41", "O150": "H152 0.97, Ta105 2.01", "H151": "N137 1.02"}, "bader_charges_e": {"Ta105": 2.75, "N137": -1.11, "O150": -1.22, "H151": 0.4}, "gap_eV": {"r²SCAN+rVV10": 1.75, "HSE06-D3(BJ)": 2.66}, "dipole_e_Å": -0.01}, {"state": "the surface after the step", "is": "a minimum", "lengths_Å": {"Ta105–O150": 1.93}, "stiff_vibrations_per_cm": [3769], "bonded_neighbours_Å": {"Ta105": "N110 1.79, N122 2.21, O150 1.93, O82 1.96, O69 2.15", "O150": "H152 0.97, Ta105 1.93"}, "bader_charges_e": {"Ta105": 2.69, "O150": -1.17}, "gap_eV": {"r²SCAN+rVV10": 1.55, "HSE06-D3(BJ)": 2.46}, "band_edges_from_the_vacuum_eV": {"r²SCAN+rVV10": {"highest_filled": -5.62, "lowest_empty": -4.06}, "HSE06-D3(BJ)": {"highest_filled": -6.23, "lowest_empty": -3.78}}, "dipole_e_Å": -0.41}, {"state": "the leaving gas", "is": "a molecule of C₄H₁₁N", "lengths_Å": {"H151–N137": 1.02}, "bonded_neighbours_Å": {"N137": "H151 1.02, C138 1.45, C136 1.45", "H151": "N137 1.02"}, "bader_charges_e": {"N137": -1.04, "H151": 0.33}, "homo_lumo_gap_eV": {"r²SCAN+rVV10": 5.15, "HSE06-D3(BJ)": 5.58}}]}, "structures": {"about": "Positions in Å of the reacting groups and the atoms that hold them, with the vacuum along +z. The slab is periodic in its plane, so two bonded atoms may be printed a cell apart. The minima and saddles are r²SCAN+rVV10's.", "the path's start": "O69 -0.08 6.78 16.85; O82 0.56 4.30 17.06; Ta105 0.22 5.60 18.58; N110 0.36 4.39 19.91; N122 -2.05 5.79 18.54; C135 0.15 8.53 21.68; C136 0.82 7.30 21.08; N137 0.79 7.25 19.61; C138 1.35 8.47 19.01; C139 2.76 8.86 19.44; H140 0.10 8.43 22.76; H141 -0.87 8.64 21.30; H142 0.69 9.46 21.45; H143 0.33 6.40 21.45; H144 1.86 7.26 21.45; H145 1.35 8.35 17.93; H146 0.69 9.32 19.22; H147 3.06 9.76 18.91; H148 2.83 9.07 20.51; H149 3.51 8.09 19.22; O150 2.56 5.85 17.89; H151 3.01 6.27 18.63; H152 2.55 6.54 17.20", "the saddle": "O69 -0.08 6.74 16.89; O82 0.46 4.21 17.06; Ta105 0.21 5.46 18.54; N110 0.29 4.29 19.91; N122 -2.05 5.70 18.50; C135 0.45 8.12 21.79; C136 1.33 7.10 21.08; N137 1.18 7.09 19.61; C138 1.43 8.41 19.00; C139 2.78 9.03 19.35; H140 0.58 8.02 22.87; H141 -0.61 7.96 21.56; H142 0.70 9.15 21.53; H143 1.10 6.10 21.43; H144 2.38 7.30 21.34; H145 1.38 8.28 17.92; H146 0.62 9.11 19.27; H147 2.89 9.96 18.78; H148 2.87 9.28 20.41; H149 3.60 8.36 19.08; O150 2.50 5.62 18.16; H151 2.17 6.37 18.99; H152 2.66 6.19 17.39", "the path's end": "O69 0.01 6.77 16.86; O82 0.37 4.17 17.04; Ta105 0.43 5.48 18.47; N110 0.52 4.44 19.93; N122 -1.96 5.72 18.47; C135 -0.16 8.92 21.29; C136 0.73 7.70 21.14; N137 1.15 7.40 19.74; C138 1.57 8.60 18.97; C139 2.81 9.29 19.51; H140 -0.51 8.98 22.33; H141 -1.04 8.88 20.65; H142 0.37 9.85 21.08; H143 0.22 6.81 21.51; H144 1.62 7.84 21.76; H145 1.75 8.28 17.95; H146 0.72 9.29 18.93; H147 3.05 10.14 18.88; H148 2.68 9.65 20.53; H149 3.67 8.60 19.50; O150 2.40 5.67 18.11; H151 2.00 6.84 19.83; H152 2.61 6.31 17.41"}, "notes_on_the_results": {"doubts": ["The path's start lies 0.58 eV above the adsorbed complex. No path up to it was converged, so a higher saddle may lie there. Or a much easier way may start from that complex."]}, "run_times": ["search for the lowest product with the learned potential PET-MAD and D3(BJ), 2 runs (152 to 165 atoms): 613 to 1,324 s each on 16 vCPUs (AMD EPYC, Intel Xeon).", "first guesses at the step's saddles with the learned potential PET-MAD and D3(BJ), 2 runs (152 to 165 atoms): 929 to 1,405 s each on 16 vCPUs (AMD EPYC).", "relaxations with a learned potential, and not DFT, 3 runs (136 to 152 atoms): 38 to 67 s each on one shared H100.", "checks of the proposed structures with the learned potential PET-MAD and D3(BJ), 3 runs (152 to 165 atoms): 130 to 815 s each on 8 vCPUs (AMD EPYC).", "r²SCAN+rVV10 relaxation in our DFT code, with the learned potential PET-MAD choosing the steps, 18 runs (105 to 152 atoms): 79 to 315 s each on 16 vCPUs (AMD EPYC, Intel Xeon).", "r²SCAN+rVV10 single point in our DFT code, with a search for lower electronic states, 21 runs (105 to 152 atoms): 77 to 545 s each on 16 vCPUs (AMD EPYC, AMD EPYC 9R45, Intel Xeon).", "r²SCAN+rVV10 relaxation of a molecule in our DFT code, with the learned potential PET-MAD choosing the steps (60 atoms): 102 s on 16 vCPUs (AMD EPYC).", "r²SCAN+rVV10 single point of a molecule in our DFT code, with a search for lower electronic states (60 atoms): 69 s on 16 vCPUs (AMD EPYC).", "search for the step's paths with the learned potential PET-MAD and D3(BJ) (152 atoms): 5,787 s on 16 vCPUs (Intel Xeon).", "searches for saddles and their ends with a learned potential, and not DFT, 3 runs (152 atoms): 15 to 392 s each on one shared H100.", "turning groups about their bonds, with no energies: 3 s on 4 vCPUs (AMD EPYC).", "r²SCAN+rVV10 relaxation of a molecule in our DFT code, with the learned potential PET-MAD choosing the steps, 3 runs (3 to 16 atoms): 12 to 115 s each on 8 vCPUs (AMD EPYC, Intel Xeon).", "r²SCAN+rVV10 single point of a molecule in our DFT code, with a search for lower electronic states, 3 runs (3 to 16 atoms): 15 to 93 s each on 8 vCPUs (AMD EPYC, Intel Xeon).", "r²SCAN+rVV10 search for saddles and their ends in our DFT code, with the learned potential PET-MAD choosing the steps (152 atoms): 1,196 s on 16 vCPUs (AMD EPYC).", "rev-vdW-DF2 single point in our DFT code, with a search for lower electronic states, 2 runs (136 to 149 atoms): 73 to 304 s each on 16 vCPUs (Intel Xeon, Intel Xeon 6975P-C).", "RPBE single point in our DFT code, with a search for lower electronic states, 2 runs (136 to 149 atoms): 55 to 105 s each on 16 vCPUs (AMD EPYC, Intel Xeon).", "HSE06-D3(BJ) single point in our DFT code, with a search for lower electronic states, 2 runs (136 to 149 atoms): 19 to 20 s each on one H100.", "ωB97M-V single point in our DFT code, with a search for lower electronic states, 2 runs (136 to 149 atoms): 34 to 38 s each on one H100.", "rev-vdW-DF2 single point of a molecule in our DFT code, with a search for lower electronic states, 2 runs (3 to 16 atoms): 11 to 83 s each on 8 vCPUs (AMD EPYC, Intel Xeon).", "RPBE single point of a molecule in our DFT code, with a search for lower electronic states, 2 runs (3 to 16 atoms): 6 to 52 s each on 8 vCPUs (AMD EPYC, Intel Xeon).", "HSE06-D3(BJ) single point of a molecule in our DFT code, with a search for lower electronic states, 2 runs (3 to 16 atoms): 12 to 100 s each on 8 vCPUs (AMD EPYC, Intel Xeon).", "ωB97M-V single point of a molecule in our DFT code, with a search for lower electronic states, 2 runs (3 to 16 atoms): 34 to 199 s each on 8 vCPUs (AMD EPYC, Intel Xeon).", "rev-vdW-DF2 single points on 4 structures in our DFT code, with a search for lower electronic states (152 atoms): 252 s on 16 vCPUs (AMD EPYC).", "RPBE single points on 4 structures in our DFT code, with a search for lower electronic states (152 atoms): 225 s on 16 vCPUs (Intel Xeon).", "HSE06-D3(BJ) single points on 4 structures in our DFT code, with a search for lower electronic states (152 atoms): 86 s on one H100.", "ωB97M-V single points on 4 structures in our DFT code, with a search for lower electronic states (152 atoms): 134 s on one H100.", "r²SCAN+rVV10 force constants by finite differences in our DFT code, 5 runs (136 to 152 atoms): 461 to 1,233 s each on 16 vCPUs (AMD EPYC, Intel Xeon).", "r²SCAN+rVV10 force constants by finite differences in our DFT code, 2 runs (3 to 16 atoms): 35 to 562 s each on 8 vCPUs (AMD EPYC, Intel Xeon)."]}